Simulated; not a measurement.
{"formula": "Rh2CuSn2", "space_group": "Pmma", "property": "electric field gradients and quadrupole couplings", "method": {"name": "r²SCAN", "program": "dft", "known_error": "In our tests on 74 crystals, 83 quadrupole couplings of various elements lay typically 10% from the measured ones, and within 25% four times in five, though small ones can be far off."}, "notes": ["The gradients are for atoms at rest. Vzz is the tensor's principal value of largest size. A coupling is the size of eQVzz/h, for the isotope's tabulated quadrupole moment Q (Stone, IAEA, INDC(NDS)-0833, 2021). A site's number counts its element's sites in the structure's order.", "Spin–orbit coupling is left out, which can move the gradients at and beside Sn. In our tests it moved some heavy elements' by next to nothing, and Bi's in Bi₂Se₃ by over half."], "values": {"sites": {"Rh1": {"Vzz_1e21_V_per_m2": -7.54, "asymmetry": 0.31}, "Rh2": {"Vzz_1e21_V_per_m2": -3.37, "asymmetry": 0.67}, "Cu": {"Vzz_1e21_V_per_m2": 5.0, "asymmetry": 0.0, "Vzz_axis": "at 82° to its shortest bond (to Rh)", "isotope": "63Cu", "quadrupole_coupling_size_MHz": 26.6, "highest_NQR_line_MHz": 13.3}, "Sn1": {"Vzz_1e21_V_per_m2": 24.3, "asymmetry": 0.72}, "Sn2": {"Vzz_1e21_V_per_m2": -20.9, "asymmetry": 0.36}}}, "structure": {"cell": {"a": 5.5, "b": 4.142, "c": 7.527}, "sites": [["Rh", "2a", 0, 0, 0], ["Rh", "2e", 0.25, 0, 0.354], ["Cu", "2d", 0, 0.5, 0.5], ["Sn", "2e", 0.25, 0, 0.6975], ["Sn", "2f", 0.25, 0.5, 0.133]], "relaxed_in": "r²SCAN", "starting_structure": "a calculated one, made by putting other elements into a structure from the Materials Project or the Crystallography Open Database and relaxing it with the learned potential PET-OMat"}, "ground_state": {"method": "r²SCAN", "program": "dft", "energy_above_hull_meV_per_atom": 31, "magnetic_order": "none"}, "notes_on_the_results": {"notes": ["Among the atoms of Cu, Vzz lies along 2 different directions.", "By Löwdin's projections, Cu's d orbitals hold 9.76 electrons, and dxy + dx²−y² − (dxz + dyz)/2 − dz² is −0.01, with z along the axis of Vzz. These counts move charge from anions to cations, so they compare only between sites with like neighbours, and to about 0.03 electron. A positive imbalance makes Vzz more positive, but uneven p orbitals, which aren't counted, often outweigh it.", "At Rh1, Rh2, Sn1 and Sn2, a coarser mesh of k-points may change the gradient by up to a quarter, or by 0.04 × 10²¹ V/m² where it is small."]}, "run_times": {"this_property": ["r²SCAN single point with electric field gradients, 2 runs (10 atoms): 19 s (1,056 k-points) and 31 s (2,288 k-points) on 16 vCPUs (AMD EPYC).", "r²SCAN single point (10 atoms, 540 k-points): 49 s on 4 vCPUs (AMD EPYC).", "Together these used 17 vCPU-minutes."]}}